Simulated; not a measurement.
{"formula": "ZnS", "space_group": "F-43m", "property": "the bulk modulus, at the volume where the RPA's energy is least", "method": {"name": "the RPA on the bulk modulus, starting from the crystal as relaxed in r²SCAN", "program": "VASP 6.6.1; our DFT code", "by_quantity": ["bulk modulus: RPA"], "in_general": "Exact exchange plus correlation in the random-phase approximation (RPA), on r²SCAN's orbitals, at five volumes, without vibrations. The ground state's own method gives the curve's shape. Against measurements listed by Goldzak et al. (2022) and Levämäki et al. (2014), it missed on average by 2% for seven simple insulators, 4% for ten nonmagnetic transition metals and 7% for five soft metals. r²SCAN missed by 3, 8 and 6%. VASP gives the exchange and correlation energies, or our DFT code for a soft metal, and in a check the other repeats them. Our own scripts choose the cells, combine and extrapolate the runs, and fit the curve.", "caveats": ["The error is judged from the energies' scatter and their changes with the settings, and from the error of the volume, on which a modulus depends steeply. It leaves out the RPA's own error."]}, "notes": ["VASP calculated the energy by the RPA, with exact exchange, on r²SCAN's orbitals, at 16.02, 17.71, 19.57, 21.63 and 23.90 Å³ per atom.", "The error is judged from the energies' scatter and their changes with the settings, and from the error of the volume, on which a modulus depends steeply. It leaves out the RPA's own error. The calculations went as far as 125 k-points."], "values": {"bulk_modulus_by_the_RPA_in_GPa": 79}, "structure": {"cell": {"a": 5.39}, "sites": [["Zn", "4a", 0, 0, 0], ["S", "4c", 0.25, 0.25, 0.25]], "relaxed_in": "r²SCAN", "starting_structure": "a measured one from the Crystallography Open Database"}, "notes_on_the_results": {"notes": ["Bulk modulus by the RPA: 79 ± 5 GPa, at zero pressure and without vibrations. That is at 19.72 Å³ per atom, where its energy is least.", "From the same cells r²SCAN gives 79 GPa, at its own 19.57 Å³ per atom.", "At those volumes the RPA's energy lies 250, 66, 0, 42 and 158 meV per atom above the lowest of them, and r²SCAN's figures are 224, 52, 0, 45 and 165.", "r²SCAN's curve is scaled and tilted to fit the RPA's energies, which scatter about it by 2.5 meV per atom. The symmetry is kept, so nothing here tests whether the crystal is stable."], "on_the_method": {"uncertainty_of_the_calculation": {"bulk modulus": "4.2 GPa"}}}, "run_times": {"this_calculation": ["Our DFT code, r²SCAN relaxation in a fixed cell, 5 runs (2 atoms, 1,024 k-points, 1 step): 3 to 7 s each on 4 vCPUs, summing to 24 s."]}}